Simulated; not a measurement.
{"series": "The Σ5 (670)/(9-20)[001] asymmetric tilt boundary in fcc crystals", "what_changes": "the crystal", "about": "These values are gathered from the members' own records, and the series may have further members that aren't given here. A pair of members is compared in the methods that have both. The methods disagree on it if two put it in opposite orders, each by more than any stated margin, and it's otherwise too close to tell if one is within that margin. Signs are counted likewise. A percentage is null where the mean size is within the margin. Agreement between methods doesn't show that they're right.", "quantities": [{"quantity": "the boundary's energy, in J/m²", "methods_and_checks": ["DFT at 0 K in the DFT code, on the lowest form that a search with potentials found, but for any that was set aside. r²SCAN relaxed it, and PBEsol and RPBE are single points, scaled to their own bulk volumes. The parted faces keep the boundary's repeat, with no larger reconstruction, and may keep part of the boundary. This sort missed its lab check, of clean boundaries in metals. The median of three of our higher-energy boundaries stood for a polycrystal. The energies were measured hot, and ours are at 0 K. Works of separation are unchecked."], "members": [{"member": "Al", "r²SCAN": 0.691, "PBEsol": 0.598, "RPBE": 0.524}, {"member": "Cu", "r²SCAN": 1.066, "PBEsol": 1.119, "RPBE": 0.865}, {"member": "Ir", "r²SCAN": 1.824, "PBEsol": 1.997, "RPBE": 1.67}, {"member": "Rh", "r²SCAN": 1.593, "PBEsol": 1.774, "RPBE": 1.438}], "agreement": {"margin": 0.02, "all methods": {"on_each_member's_sign": {"agree": 4, "disagree": 0}, "on_each_pair's_order": {"agree": 6, "disagree": 0}}, "PBEsol against r²SCAN": {"on_each_member's_sign": {"agree": 4, "disagree": 0}, "on_each_pair's_order": {"agree": 6, "disagree": 0}, "mean_difference": 0.0785, "mean_absolute_difference_as_percent_of_the_mean_size": 9.7, "mean_absolute_difference_in_changes_between_members_as_percent_of_their_mean_size": 24.0}, "RPBE against r²SCAN": {"on_each_member's_sign": {"agree": 4, "disagree": 0}, "on_each_pair's_order": {"agree": 6, "disagree": 0}, "mean_difference": -0.169, "mean_absolute_difference_as_percent_of_the_mean_size": 13.1, "mean_absolute_difference_in_changes_between_members_as_percent_of_their_mean_size": 3.9}}}, {"quantity": "the work of separation, in J/m²", "methods_and_checks": ["DFT at 0 K in the DFT code, on the lowest form that a search with potentials found, but for any that was set aside. r²SCAN relaxed it, and PBEsol and RPBE are single points, scaled to their own bulk volumes. The parted faces keep the boundary's repeat, with no larger reconstruction, and may keep part of the boundary. This sort missed its lab check, of clean boundaries in metals. The median of three of our higher-energy boundaries stood for a polycrystal. The energies were measured hot, and ours are at 0 K. Works of separation are unchecked."], "members": [{"member": "Al", "r²SCAN": 1.64, "PBEsol": 1.79, "RPBE": 1.36}, {"member": "Cu", "r²SCAN": 2.76, "PBEsol": 2.9, "RPBE": 1.9}, {"member": "Ir", "r²SCAN": 4.88, "PBEsol": 5.12, "RPBE": 3.96}, {"member": "Rh", "r²SCAN": 3.88, "PBEsol": 4.19, "RPBE": 3.04}], "agreement": {"margin": 0.04, "all methods": {"on_each_member's_sign": {"agree": 4, "disagree": 0}, "on_each_pair's_order": {"agree": 6, "disagree": 0}}, "PBEsol against r²SCAN": {"on_each_member's_sign": {"agree": 4, "disagree": 0}, "on_each_pair's_order": {"agree": 6, "disagree": 0}, "mean_difference": 0.21, "mean_absolute_difference_as_percent_of_the_mean_size": 6.4, "mean_absolute_difference_in_changes_between_members_as_percent_of_their_mean_size": 5.5}, "RPBE against r²SCAN": {"on_each_member's_sign": {"agree": 4, "disagree": 0}, "on_each_pair's_order": {"agree": 6, "disagree": 0}, "mean_difference": -0.725, "mean_absolute_difference_as_percent_of_the_mean_size": 22.0, "mean_absolute_difference_in_changes_between_members_as_percent_of_their_mean_size": 17.9}}}, {"quantity": "the excess volume, in Å³/Å²", "methods_and_checks": ["DFT at 0 K in the DFT code, on the lowest form that a search with potentials found, but for any that was set aside. r²SCAN relaxed it, and PBEsol and RPBE are single points, scaled to their own bulk volumes. The parted faces keep the boundary's repeat, with no larger reconstruction, and may keep part of the boundary. This sort missed its lab check, of clean boundaries in metals. The median of three of our higher-energy boundaries stood for a polycrystal. The energies were measured hot, and ours are at 0 K. Works of separation are unchecked."], "members": [{"member": "Al", "r²SCAN": 0.51}, {"member": "Cu", "r²SCAN": 0.32}, {"member": "Ir", "r²SCAN": 0.43}, {"member": "Rh", "r²SCAN": 0.38}]}]}